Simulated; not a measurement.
{"formula": "Mg3Ni2In", "space_group": "Fd-3m", "property": "relaxed structure and formation energy", "method": {"name": "r²SCAN", "program": "dft", "known_error": "On alloys and other crystals with few anions or none in our tests, it missed measured formation enthalpies by 0.05 eV per atom and volumes by 1.5% on average. Its competing phases and elements may have used any of our builds. Put on one zero, their energies agreed within 0.13 meV per atom in nine of ten, but about one magnetic run in fifty ended in another state."}, "notes": ["A learned potential took the relaxation's first steps, and DFT finished it. No distortion of lower symmetry was looked for, except any that an order of spins or orbitals brings, so the crystal may be unstable against one.", "The hull is built from a list of measured and predicted phases of these elements, in the same method. Most of those were relaxed by a learned potential and then loosely by DFT, which in a few left the potential's cell as it was.", "In our tests the cohesive energies of 22 transition metals missed by 0.4 eV per atom on average, and a compound carries its elements' errors in proportion.", "The states at the Fermi level are averaged over about 0.1 eV.", "The formation energy is relative to hcp Mg, ferromagnetic fcc Ni and tetragonal In.", "Our list of phases has no other structure of this formula, so none was compared."], "structure": {"origin_choice": 2, "cell": {"a": 11.78}, "sites": [["Mg", "48f", 0.4333, 0.125, 0.125], ["Ni", "32e", 0.2106, 0.2106, 0.2106], ["In", "16c", 0, 0, 0]], "relaxed_in": "r²SCAN", "before_relaxation": {"source": "a guess, made by putting other elements into another crystal's structure, and relaxing or resizing it with learned potentials", "space_group": "Fd-3m", "origin_choice": 2, "cell": {"a": 11.775}, "sites": [["Mg", "48f", 0.4324, 0.125, 0.125], ["Ni", "32e", 0.2119, 0.2119, 0.2119], ["In", "16c", 0, 0, 0]]}}, "values": {"formation_energy_eV_per_atom": -0.167, "energy_above_hull_meV_per_atom": 3, "cohesive_energy_eV_per_atom": 2.97, "band_gap_eV": 0.0, "states_at_fermi_level_per_eV_per_atom": 0.47, "unenhanced_sommerfeld_coefficient_mJ_per_K2_per_mol_of_atoms": 1.11, "density_g_per_cm3": 4.96, "volume_Å3_per_atom": 17.03, "magnetic_order": "none", "dimensions_of_bonding": 3, "is_polar": false, "nearest_neighbours_Å": {"Ni–In": 2.57, "Mg–Ni": 2.76}, "neighbours": {"Mg": "4 Ni (2 at 2.76 and 2 at 2.99 Å), 2 In at 3.00 Å and 8 Mg (4 at 3.10 and 4 at 3.19 Å)", "Ni": "3 In at 2.57 Å, 6 Mg (3 at 2.76 and 3 at 2.99 Å) and 3 Ni at 2.85 Å [icosahedron]", "In": "6 Ni at 2.57 Å and 6 Mg at 3.00 Å [icosahedron]"}, "lowest_mixture_of_other_formulas": [{"formula": "Mg2Ni", "space_group": "P6_222", "share_of_atoms": 0.5, "formation_energy_eV_per_atom": -0.123, "structure_is_from": "the Materials Project"}, {"formula": "MgNiIn", "space_group": "Fddd", "share_of_atoms": 0.5, "formation_energy_eV_per_atom": -0.218, "structure_is_from": "Alexandria"}], "energy_above_that_mixture_meV_per_atom": 3}, "notes_on_the_results": {"notes": ["The relaxed crystal is itself among the listed phases, one built by analogy with a form of Mg₃Ni₂Ga.", "No lower state came from starting with parallel or opposed spins."]}, "run_times": {"relaxation_and_ground_state": ["The learned potential PET-OMat, first guess at the structure, which DFT may not use (24 atoms): 6 s on 4 vCPUs (AMD EPYC).", "r²SCAN single point, 4 runs (24 atoms): from 24 s (5×5×5 k-mesh, light settings) to 37 s (6×6×6 k-mesh) on 4 vCPUs (Intel Xeon), summing to 1.9 min.", "r²SCAN single point, 8 runs (spin-polarised, light settings): from 15 s (24 atoms, 5×5×5 k-mesh) to 47 s (48 atoms, 54 k-points) on 16 vCPUs (Intel Xeon), summing to 3.4 min.", "r²SCAN relaxation (24 atoms, 5×5×5 k-mesh, 6 steps): 17 s on 16 vCPUs (Intel Xeon).", "r²SCAN single point with band energies (24 atoms, 5×5×5 k-mesh, bands at 29 k-points): 19 s on 16 vCPUs (Intel Xeon).", "Together these used 72 vCPU-minutes."]}}